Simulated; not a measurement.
{"title": "On β-ZrF₄(100), Ga(NMe₂)₃ hands one NMe₂ to one Zr atom, and leaves with one of the surface's halogen atoms", "sort": "barrier of a ligand exchange", "process": "A model of a step in thermal atomic layer etching. Materials and reagents are varied systematically, so this pair needn't be a known or workable etch.", "equation": "F* + Ga(NMe₂)₃ → NMe₂* + GaF(NMe₂)₂", "notation": "A star marks what is bound to the surface. Each gas is the one written molecule, though some would condense or form dimers, as those of Al and Ga do strongly. NMe₂ is dimethylamide.", "surface": "β-ZrF₄(100). The reacting atom is one of the top Zr atoms, chosen for its low coordination. It starts with 6 F as neighbours, of which 1 F is terminal. Only paths that hand the ligand to that atom were searched.", "series": [{"series": "On fluorides and fluorinated surfaces, Ga(NMe₂)₃ hands one NMe₂ to a metal atom, and leaves with one of the surface's halogen atoms", "what_changes": "the surface", "here": "β-ZrF₄(100)"}, {"series": "On surfaces of ZrF₄, Ga(NMe₂)₃ hands one NMe₂ to a metal atom, and leaves with one of the surface's halogen atoms", "what_changes": "the face or the site", "here": "β-ZrF₄(100)"}, {"series": "On β-ZrF₄(100), a reagent hands one NMe₂ to one Zr atom, and leaves with one of the surface's halogen atoms", "what_changes": "the reagent", "here": "Ga(NMe₂)₃"}, {"series": "On β-ZrF₄(100), M(NMe₂)₃ hands one NMe₂ to one Zr atom, and leaves with one of the surface's halogen atoms", "what_changes": "the central atom M", "here": "Ga"}, {"series": "On β-ZrF₄(100), GaL₃ hands one L to one Zr atom, and leaves with one of the surface's halogen atoms", "what_changes": "the ligand L", "here": "NMe₂"}], "method": {"slab": "The slab was cut from the crystal, at r²SCAN+rVV10's lattice, as a stoichiometric and nonpolar one whose ending the learned potential PET-MAD chose. Both its sides were relaxed in r²SCAN+rVV10 before its lowest atoms were held. For this record DFT relaxed all but the 54 held atoms of the slab's 160 (Zr₃₂F₁₂₈), in a periodic cell of 12.59 by 12.59 Å at 75° (1.54 nm²) that is 30 Å high.", "dft": "Plane-wave PAW DFT, with a cutoff of 570 eV (around which the plane waves fade out), the Γ point alone, Gaussian smearing of 0.02 eV and a dipole correction. Each gas is one molecule in a box, at the same cutoff. Structures were converged on r²SCAN+rVV10's own forces, to 0.03 eV/Å unless a doubt says otherwise, by our optimiser, in which a learned potential only chooses the next point. Each energy is then a single point with a search for lower electronic states, magnetic ones included. The values in HSE06-D3(BJ), rev-vdW-DF2 and RPBE are such single points on r²SCAN+rVV10's structures, and not those methods' own minima or saddles. RPBE has no dispersion term, so can put a state that dispersion binds, as it does a large adsorbed molecule, far too high.", "search": "Paths were searched with the potential PET-MAD (PET-MAD-S 1.6, learned from r²SCAN without spin), with D3(BJ) added. From 45 choices of reacting atoms it relaxed 269 poses with the bonds half made, tried to climb from 56 of them to saddles, and drove the bonds from 20 other starts, and found 35 paths, repeats included. The choices were of these sorts: Ga goes to a terminal F of the same Zr atom; Ga goes to a terminal F that isn't bonded to that Zr atom; Ga goes to a bridging F of the same Zr atom; Ga goes to a bridging F that isn't bonded to that Zr atom. 3 of the lowest paths were then tried in the DFT run that gave the path that was first chosen. Each saddle has a negative curvature in DFT, and was followed down on both sides. A lower path, or another reaction altogether, may exist. Any barrier between the gas and the path's start wasn't searched for in DFT. Where a path's products lie above its saddle, it was ranked mostly by their energy in the potential. The potential also searched for deeper bound states, from about 30 starts in which the ligand had already passed. In r²SCAN+rVV10, none had a rise to the products over 0.1 eV above the path's largest. DFT relaxed the adsorbed complex from a given start, which came from the matching slab of Hf.", "zero_point_terms": "They are harmonic, from the vibrations of 20 atoms at and around the reacting bonds, with all the others held. None is given for a value whose free molecule isn't wholly among those atoms.", "warnings": "The optimiser's points go through the program's interface for dynamics, which can warn of a trajectory's energy whenever the search jumps to an unrelated structure. A real change of electronic state at a given structure shows against its single point, and is then listed as a doubt."}, "known_errors": ["This sort missed our check against the temperatures at which chlorosilanes begin to exchange Cl for F on fluoride powders, which tests only an order. Over 14 cases, the path's highest point over the free reagent in r²SCAN+rVV10 put 16 of 22 like pairs (73%) in the measured order, where the mark was 75% and chance gives 50%. No other reagent or sort of surface was tested. Si(CH₃)₄, which doesn't react, lay above SiCl₄ on 5 of the 5 fluorides that have both values, where the mark was 5 of 6. No single step's measured barrier was found.", "A search with twice the effort and another seed led DFT to a highest saddle or a product over 0.1 eV lower in 8 of 28 repeated cases (by up to 1.19 eV), and to another sort of outcome in 3. On bare oxides alone, it found a lower one in 4 of 7. A finer k-mesh changed 14 cases' energies by 0.003 eV on average (0.4% of their mean size), and by at most 0.01.", "Molecules and crystals passed our check of the changes between like cases, against measured or tabulated enthalpies, which include the vibrations that these energies lack. r²SCAN+rVV10's mean errors, with their shares of the enthalpies' mean size, were 0.17 eV (5%) for 19 sublimations of halides, 0.10 eV (9%) for 13 gaseous dimers and adducts, 0.31 eV (33%) for 9 gas reactions that each exchange two to four F for Cl (half of it from InF₃ alone) and 0.33 eV (35%) for 4 reactions that form gaseous acetylacetonates. In the first two groups its values mostly lie above the enthalpies. On r²SCAN+rVV10's structures the four shares were 4, 8, 50 and 52% in HSE06-D3(BJ); 11, 10, 39 and 46% in rev-vdW-DF2; 43, 42, 41 and 53% in RPBE; 4, 5, 35 and 24% in ωB97M-V.", "Energies are electronic ones, extrapolated to no smearing, with no zero-point, thermal or entropy terms and no spin–orbit coupling. They hold for this slab and coverage, and the slab's size wasn't varied for this case."], "doubts": ["Some of these results are doubtful; see the notes after them."], "reacting_bonds": {"site_and_mechanism": "Ga goes to a bridging F of the same Zr atom", "bonds_to_form": ["N180–Zr25", "Ga161–F110"], "bonds_to_break": ["Ga161–N180"], "bonds_free_to_break_or_stay": ["F110–Zr25"]}, "outcome": "One saddle was found on the path. The step's largest rise is from the adsorbed complex to the products apart. ", "values": [{"quantity": "barrier", "definition": "The energy of the saddle less that of the adsorbed complex. The path itself starts 0.35 eV above the latter, and no barrier between those two was calculated.", "eV": {"r²SCAN+rVV10": 0.77, "HSE06-D3(BJ)": 0.84, "rev-vdW-DF2": 0.75, "RPBE": 0.85}, "agreement": "The slab's 3 methods with dispersion span 0.09 eV, or 12% of r²SCAN+rVV10's value.", "zero_point_term_to_add_eV": {"r²SCAN+rVV10": 0.01}}, {"quantity": "saddle's energy from the gas", "definition": "The energy of the saddle less that of the reactants apart. It's negative where the saddle lies below the gas's level.", "eV": {"r²SCAN+rVV10": -1.87, "HSE06-D3(BJ)": -1.5, "rev-vdW-DF2": -1.27, "RPBE": 0.95}, "agreement": "The slab's 3 methods with dispersion agree on the sign, and span 0.60 eV, or 32% of r²SCAN+rVV10's value. RPBE, without dispersion, has the opposite sign to r²SCAN+rVV10."}, {"quantity": "reverse barrier", "definition": "The energy of the saddle less that of the path's end.", "eV": {"r²SCAN+rVV10": 0.29, "HSE06-D3(BJ)": 0.36, "rev-vdW-DF2": 0.31, "RPBE": 0.54}, "agreement": "The slab's 3 methods with dispersion span 0.07 eV, or 24% of r²SCAN+rVV10's value.", "zero_point_term_to_add_eV": {"r²SCAN+rVV10": 0.0}}, {"quantity": "largest rise", "definition": "Each method's own largest rise from one state to a later one, between the reactants and the products, among the states that it calculated. In r²SCAN+rVV10 it's from the adsorbed complex to the products apart.", "eV": {"r²SCAN+rVV10": 2.54, "HSE06-D3(BJ)": 2.22, "rev-vdW-DF2": 1.98, "RPBE": 0.95}, "agreement": "The slab's 3 methods with dispersion span 0.56 eV, or 22% of r²SCAN+rVV10's value."}, {"quantity": "adsorption energy", "definition": "The energy of the adsorbed complex less that of the reactants apart. It's negative where the gas binds. That state is a chemically bound adduct, with Ga161–F142 formed. Only places near the reacting sites were searched.", "eV": {"r²SCAN+rVV10": -2.65, "HSE06-D3(BJ)": -2.34, "rev-vdW-DF2": -2.02, "RPBE": 0.1}, "agreement": "The slab's 3 methods with dispersion agree on the sign, and span 0.63 eV, or 24% of r²SCAN+rVV10's value. RPBE, without dispersion, has the opposite sign to r²SCAN+rVV10."}, {"quantity": "reaction energy", "definition": "The energy of the products apart less that of the reactants apart. It's negative where the step releases energy. The surface after was relaxed from this path's end, and may not be in its lowest form.", "eV": {"r²SCAN+rVV10": -0.11, "HSE06-D3(BJ)": -0.12, "rev-vdW-DF2": -0.05, "RPBE": 0.22}, "agreement": "The slab's 3 methods with dispersion agree on the sign, and span 0.07 eV, or 64% of r²SCAN+rVV10's value. RPBE, without dispersion, has the opposite sign to r²SCAN+rVV10."}, {"quantity": "reaction energy before anything leaves", "definition": "The energy of the path's end less that of the reactants apart.", "eV": {"r²SCAN+rVV10": -2.16, "HSE06-D3(BJ)": -1.86, "rev-vdW-DF2": -1.58, "RPBE": 0.42}, "agreement": "The slab's 3 methods with dispersion agree on the sign, and span 0.58 eV, or 27% of r²SCAN+rVV10's value. RPBE, without dispersion, has the opposite sign to r²SCAN+rVV10."}, {"quantity": "desorption energy of what leaves", "definition": "The energy of the products apart less that of the path's end. It includes the surface's relaxation afterwards, and no barrier to it was searched for.", "eV": {"r²SCAN+rVV10": 2.05, "HSE06-D3(BJ)": 1.74, "rev-vdW-DF2": 1.53, "RPBE": -0.2}, "agreement": "The slab's 3 methods with dispersion agree on the sign, and span 0.52 eV, or 25% of r²SCAN+rVV10's value. RPBE, without dispersion, has the opposite sign to r²SCAN+rVV10."}], "rate_constants": {"about": "log₁₀ of rates in s⁻¹ over one saddle at one site, by harmonic transition-state theory. Each takes its method's energies, and r²SCAN+rVV10's quantum vibrations of the atoms that the zero-point terms cover, with those under 50 cm⁻¹ raised to that. The spread is that of the methods with dispersion. It isn't the whole error, since tunnelling, other paths, anharmonic motion and the other atoms' entropy are left out. None is given where a barrier is too low for the theory, or from a molecule that the method binds by under 3kT. They haven't been checked against measurements, and aren't rates of growth or etching.", "tables": [{"of": "From the adsorbed complex over the saddle. The molecule can desorb instead, so this doesn't rank gases by how readily they react. The products lie above this saddle, so the whole step can be far slower.", "rates": [{"celsius": 150, "log10_per_second": {"r²SCAN+rVV10": 2.7, "HSE06-D3(BJ)": 1.9, "rev-vdW-DF2": 2.9, "RPBE": null}, "spread_in_decades": 1.0}, {"celsius": 250, "log10_per_second": {"r²SCAN+rVV10": 4.5, "HSE06-D3(BJ)": 3.9, "rev-vdW-DF2": 4.7, "RPBE": null}, "spread_in_decades": 0.8}, {"celsius": 350, "log10_per_second": {"r²SCAN+rVV10": 5.7, "HSE06-D3(BJ)": 5.2, "rev-vdW-DF2": 5.8, "RPBE": null}, "spread_in_decades": 0.6}]}, {"of": "Backwards from the path's end over the saddle. The molecule can desorb instead, so this doesn't rank gases by how readily they react.", "rates": [{"celsius": 150, "log10_per_second": {"r²SCAN+rVV10": 8.6, "HSE06-D3(BJ)": 7.9, "rev-vdW-DF2": 8.4, "RPBE": null}, "spread_in_decades": 0.7}, {"celsius": 250, "log10_per_second": {"r²SCAN+rVV10": 9.3, "HSE06-D3(BJ)": 8.7, "rev-vdW-DF2": 9.1, "RPBE": null}, "spread_in_decades": 0.6}, {"celsius": 350, "log10_per_second": {"r²SCAN+rVV10": 9.8, "HSE06-D3(BJ)": 9.2, "rev-vdW-DF2": 9.6, "RPBE": null}, "spread_in_decades": 0.6}]}]}, "notes": ["The bond Ga161–F110 is already made at the path's start, so the reagent is chemically bound there, and any barrier to that bond's forming is unknown."], "states": {"about": "All of these are r²SCAN+rVV10's, unless a key names another method. An atom's number is its place in the cell, and a bonded neighbour is any atom within about 1.3 times the sum of the covalent radii, which at a saddle can be a mere contact. Energies count from the surface before the step, with any arriving gas far away. An imaginary wavenumber is from DFT's curvature along a direction that the optimiser's model gave, so its size is a lower limit. A slab's gap and edges are those of the whole thin slab at its k-points, surface states and underside included, so they aren't the material's own. Where a molecule has no bound empty level, its LUMO is a state of its box. The dipole is the whole cell's, and is positive where its positive end is on top.", "in_order": [{"state": "the surface before the step", "is": "a minimum", "lengths_Å": {"F110–Zr25": 2.03}, "bonded_neighbours_Å": {"Zr25": "F143 1.88, F133 2.02, F110 2.03, F119 2.04, F124 2.05, F116 2.12", "F110": "Zr25 2.03, Zr21 2.21"}, "bader_charges_e": {"Zr25": 2.88, "F110": -0.75}, "gap_eV": {"r²SCAN+rVV10": 5.56, "HSE06-D3(BJ)": 7.06}, "band_edges_from_the_vacuum_eV": {"r²SCAN+rVV10": {"highest_filled": -10.82, "lowest_empty": -5.26}, "HSE06-D3(BJ)": {"highest_filled": -11.98, "lowest_empty": -4.92}}, "dipole_e_Å": 0.01}, {"state": "the arriving gas", "is": "a molecule of GaC₆H₁₈N₃", "lengths_Å": {"Ga161–N180": 1.81}, "bonded_neighbours_Å": {"Ga161": "N162 1.81, N171 1.81, N180 1.81", "N180": "C181 1.44, C182 1.44, Ga161 1.81"}, "bader_charges_e": {"Ga161": 1.65, "N180": -1.27}, "homo_lumo_gap_eV": {"r²SCAN+rVV10": 4.29, "HSE06-D3(BJ)": 4.8}}, {"state": "the adsorbed complex", "is": "a minimum off the path, the lowest that was found with the gas whole, which may lie at another site", "energy_eV": -2.65, "lengths_Å": {"Ga161–N180": 1.83, "N171–Zr25": 2.25, "N162–Zr21": 2.33}, "bonded_neighbours_Å": {"Zr21": "F141 1.93, F111 2.10, F142 2.15, F128 2.16, F110 2.19, F127 2.20, F114 2.21, N162 2.33", "Zr25": "F143 1.96, F119 2.06, F133 2.07, F110 2.09, F124 2.11, F116 2.13, N171 2.25", "Ga161": "N180 1.83, N162 1.96, N171 2.01, F142 1.98", "N162": "C163 1.47, C164 1.49, Ga161 1.96, Zr21 2.33", "N171": "C173 1.48, C172 1.48, Ga161 2.01, Zr25 2.25", "N180": "C182 1.45, C181 1.45, Ga161 1.83"}, "bader_charges_e": {"Zr21": 2.84, "Zr25": 2.83, "Ga161": 1.78, "N162": -1.24, "N171": -1.23, "N180": -1.25, "sum over the atoms from the gas": 0.36}, "gap_eV": {"r²SCAN+rVV10": 0.99, "HSE06-D3(BJ)": 2.04}, "dipole_e_Å": 1.19, "other_bonds_since_the_reactants": "Zr21–N162, Zr25–N171 and F142–Ga161 formed"}, {"state": "the path's start", "is": "a minimum", "energy_eV": -2.29, "lengths_Å": {"N180–Zr25": 2.22, "Ga161–F110": 1.96, "Ga161–N180": 2.0, "F110–Zr25": 2.13}, "other_bonds_since_the_reactants": "Zr21–F143 and Zr21–N171 formed, and Zr21–F110 parted"}, {"state": "the saddle", "is": "a saddle", "energy_eV": -1.87, "lengths_Å": {"N180–Zr25": 2.07, "Ga161–F110": 1.88, "Ga161–N180": 2.64, "F110–Zr25": 2.18}, "angles_deg": {"Ga161–N180–Zr25": 87, "F110–Zr25–N180": 79, "N180–Ga161–F110": 71, "Zr25–F110–Ga161": 107}, "imaginary_wavenumber_per_cm": 97, "bonded_neighbours_Å": {"Zr25": "F143 2.06, F133 2.07, F116 2.08, F119 2.11, F124 2.11, F110 2.18, N180 2.07, C181 2.72", "F110": "Ga161 1.88, Zr25 2.18", "Ga161": "N162 1.80, N171 1.92, F110 1.88, F150 2.30", "N180": "C182 1.46, C181 1.46, Zr25 2.07"}, "bader_charges_e": {"Zr25": 2.79, "F110": -0.75, "Ga161": 1.8, "N180": -1.24}, "gap_eV": {"r²SCAN+rVV10": 1.32, "HSE06-D3(BJ)": 2.35}, "dipole_e_Å": 1.26, "other_bonds_since_the_reactants": "Zr21–F143, Zr21–N171, Zr25–C181 and F150–Ga161 formed, and Zr21–F110 parted"}, {"state": "the path's end", "is": "a minimum", "energy_eV": -2.16, "lengths_Å": {"N180–Zr25": 1.99, "Ga161–F110": 1.86, "Ga161–N180": 3.81, "F110–Zr25": 2.21}, "bonded_neighbours_Å": {"Zr25": "N180 1.99, F143 2.07, F133 2.09, F124 2.12, F119 2.15, F116 2.16, F110 2.21, C181 2.76", "F110": "Ga161 1.86, Zr25 2.21", "Ga161": "N162 1.80, N171 1.91, F110 1.86, F150 1.97", "N180": "C182 1.44, C181 1.46, Zr25 1.99"}, "bader_charges_e": {"Zr25": 2.74, "F110": -0.76, "Ga161": 1.84, "N180": -1.23}, "gap_eV": {"r²SCAN+rVV10": 1.53, "HSE06-D3(BJ)": 2.57}, "dipole_e_Å": 1.27, "other_bonds_since_the_reactants": "Zr21–F143, Zr21–N171, Zr25–C181 and F150–Ga161 formed, and Zr21–F110 parted"}, {"state": "the surface after the step", "is": "a minimum", "lengths_Å": {"N180–Zr25": 1.97}, "bonded_neighbours_Å": {"Zr25": "N180 1.97, F133 2.06, F119 2.07, F143 2.07, F124 2.10, F116 2.16, C181 2.70", "N180": "C182 1.44, C181 1.46, Zr25 1.97"}, "bader_charges_e": {"Zr25": 2.7, "N180": -1.22}, "gap_eV": {"r²SCAN+rVV10": 2.18, "HSE06-D3(BJ)": 3.18}, "band_edges_from_the_vacuum_eV": {"r²SCAN+rVV10": {"highest_filled": -6.8, "lowest_empty": -4.62}, "HSE06-D3(BJ)": {"highest_filled": -7.46, "lowest_empty": -4.28}}, "dipole_e_Å": 0.55, "other_bonds_since_the_reactants": "Zr21–F143 and Zr25–C181 formed"}, {"state": "the leaving gas", "is": "a molecule of GaC₄H₁₂N₂F", "lengths_Å": {"Ga161–F110": 1.76}, "bonded_neighbours_Å": {"F110": "Ga161 1.76", "Ga161": "F110 1.76, N162 1.79, N171 1.79"}, "bader_charges_e": {"F110": -0.75, "Ga161": 1.75}, "homo_lumo_gap_eV": {"r²SCAN+rVV10": 4.14, "HSE06-D3(BJ)": 4.93}}]}, "structures": {"about": "Positions in Å of the reacting groups and the atoms that hold them, with the vacuum along +z. The minima and saddles are r²SCAN+rVV10's. The slab is periodic in its plane, so two bonded atoms may be printed a cell apart.", "the path's start": "Zr21 18.69 9.60 18.09; Zr25 15.21 11.90 17.82; F110 16.64 12.93 19.01; F116 16.10 12.92 16.27; F119 13.21 11.55 17.53; F124 15.14 10.51 16.29; F133 14.33 13.72 18.13; F143 16.83 10.70 18.07; F150 20.10 13.37 18.92; Ga161 16.77 11.68 20.52; N162 16.80 12.81 21.95; C163 17.05 12.37 23.31; C164 16.33 14.17 21.88; H165 17.35 11.33 23.35; H166 16.15 12.47 23.94; H167 17.84 12.97 23.78; H168 17.06 14.86 22.33; H169 15.38 14.31 22.43; H170 16.17 14.49 20.86; N171 18.22 10.40 20.36; C172 19.40 11.03 21.00; C173 17.89 9.19 21.18; H174 19.73 11.89 20.43; H175 20.22 10.31 21.04; H176 19.16 11.35 22.02; H177 17.80 9.45 22.24; H178 18.69 8.46 21.09; H179 16.97 8.72 20.84; N180 14.94 11.15 19.89; C181 14.56 9.72 19.86; C182 13.94 11.93 20.67; H183 13.55 9.61 19.45; H184 14.54 9.31 20.88; H185 15.27 9.14 19.27; H186 12.94 11.77 20.26; H187 14.17 12.99 20.64; H188 13.95 11.61 21.71", "the saddle": "Zr21 18.77 9.60 18.08; Zr25 15.28 11.94 17.84; F110 16.92 13.23 18.47; F116 15.93 12.90 16.12; F119 13.23 11.62 17.46; F124 15.20 10.41 16.40; F133 14.36 13.78 18.11; F143 16.95 10.78 18.13; F150 19.55 13.18 18.88; Ga161 17.68 12.47 20.01; N162 17.72 13.76 21.26; C163 17.63 13.53 22.68; C164 17.58 15.16 20.90; H165 17.73 12.47 22.93; H166 16.67 13.87 23.09; H167 18.42 14.08 23.22; H168 18.40 15.75 21.32; H169 16.63 15.58 21.26; H170 17.61 15.29 19.82; N171 18.53 10.76 20.22; C172 19.81 11.01 20.95; C173 17.69 9.92 21.11; H174 20.48 11.62 20.36; H175 20.30 10.06 21.14; H176 19.61 11.50 21.91; H177 17.49 10.42 22.07; H178 18.21 8.99 21.33; H179 16.76 9.67 20.63; N180 15.12 11.82 19.91; C181 14.47 10.52 20.02; C182 14.56 12.80 20.84; H183 13.38 10.61 20.03; H184 14.79 9.96 20.90; H185 14.74 9.86 19.16; H186 13.48 12.90 20.69; H187 15.02 13.77 20.68; H188 14.74 12.50 21.87", "the path's end": "Zr21 18.77 9.61 18.13; Zr25 15.26 11.88 17.94; F110 16.93 13.09 18.74; F116 16.04 12.95 16.24; F119 13.24 11.72 17.23; F124 15.24 10.44 16.39; F133 14.49 13.79 18.26; F143 16.94 10.70 18.21; F150 19.72 13.24 18.96; Ga161 18.19 12.67 20.05; N162 17.81 13.84 21.37; C163 18.35 13.75 22.71; C164 17.47 15.21 21.01; H165 18.53 12.71 23.00; H166 17.64 14.16 23.43; H167 19.30 14.30 22.83; H168 18.33 15.88 21.07; H169 16.69 15.59 21.69; H170 17.06 15.26 20.00; N171 18.64 10.83 20.26; C172 19.92 10.79 21.03; C173 17.58 10.23 21.13; H174 20.70 11.31 20.49; H175 20.23 9.75 21.16; H176 19.79 11.23 22.02; H177 17.50 10.77 22.08; H178 17.83 9.19 21.34; H179 16.63 10.27 20.62; N180 14.59 11.43 19.76; C181 14.19 10.03 19.70; C182 14.20 12.12 20.96; H183 13.11 9.92 19.80; H184 14.70 9.42 20.45; H185 14.47 9.59 18.72; H186 13.11 12.08 21.09; H187 14.51 13.17 20.91; H188 14.66 11.67 21.85"}, "notes_on_the_results": {"doubts": ["The highest saddle lies 0.8 eV above the top of the potential's best path. Either the potential is that far off here, or DFT has lost a lower route.", "At the path's start F143 has already moved 2.6 Å, and bonded to a new metal atom. That move's saddle wasn't sought, and may be the higher one."]}, "run_times": ["search for a molecule's low forms with the learned potential OrbMol-v2, 2 runs (20 to 28 atoms): 96 to 105 s each on 8 vCPUs (AMD EPYC, Intel Xeon).", "search for the step's paths with the learned potential PET-MAD and D3(BJ) (188 atoms): 15,044 s on 16 vCPUs (AMD EPYC).", "r²SCAN+rVV10 relaxation, with the learned potential PET-MAD choosing the steps, 19 runs (160 to 188 atoms): 44 to 711 s each on 16 vCPUs (AMD EPYC, AMD EPYC 9755, Intel Xeon, Intel Xeon 6975P-C).", "r²SCAN+rVV10 single point, with a search for lower electronic states, 25 runs (160 to 188 atoms): 111 to 731 s each on 16 vCPUs (AMD EPYC, AMD EPYC 9755, Intel Xeon, Intel Xeon 6975P-C, Intel Xeon Platinum 8488C).", "r²SCAN+rVV10 relaxation of a molecule in the DFT code, with the learned potential PET-MAD choosing the steps (28 atoms): 31 s on 16 vCPUs (AMD EPYC).", "r²SCAN+rVV10 single point of a molecule in the DFT code, with a search for lower electronic states, 3 runs (20 to 28 atoms): 36 to 55 s each on 16 vCPUs (AMD EPYC, Intel Xeon).", "r²SCAN+rVV10 search for saddles and their ends in the DFT code, with the learned potential PET-MAD choosing the steps (188 atoms): 3,504 s on 16 vCPUs (AMD EPYC).", "r²SCAN+rVV10 relaxation of a molecule in the DFT code, with the learned potential PET-MAD choosing the steps, 2 runs (20 atoms): 36 to 81 s each on 8 vCPUs (AMD EPYC).", "r²SCAN+rVV10 single point of a molecule in the DFT code, with a search for lower electronic states, 2 runs (20 atoms): 37 to 58 s each on 8 vCPUs (AMD EPYC).", "rev-vdW-DF2 single point of a molecule in the DFT code, with a search for lower electronic states, 3 runs (20 to 28 atoms): 24 to 44 s each on 16 vCPUs (AMD EPYC, Intel Xeon).", "RPBE single point of a molecule in the DFT code, with a search for lower electronic states, 3 runs (20 to 28 atoms): 15 to 16 s each on 16 vCPUs (AMD EPYC).", "HSE06-D3(BJ) single point of a molecule in the DFT code, with a search for lower electronic states, 3 runs (20 to 28 atoms): 10 to 15 s each on one H200.", "rev-vdW-DF2 single point of a molecule in the DFT code, with a search for lower electronic states (20 atoms): 26 s on 8 vCPUs (AMD EPYC).", "RPBE single point of a molecule in the DFT code, with a search for lower electronic states (20 atoms): 26 s on 8 vCPUs (AMD EPYC).", "HSE06-D3(BJ) single point of a molecule in the DFT code, with a search for lower electronic states (20 atoms): 10 s on one H100.", "rev-vdW-DF2 single point, with a search for lower electronic states, 4 runs (160 to 188 atoms): 52 to 129 s each on 16 vCPUs (AMD EPYC, Intel Xeon).", "RPBE single point, with a search for lower electronic states, 4 runs (160 to 188 atoms): 42 to 100 s each on 16 vCPUs (AMD EPYC, Intel Xeon).", "HSE06-D3(BJ) single point, with a search for lower electronic states, 3 runs (160 to 168 atoms): 20 to 24 s each on one H200.", "rev-vdW-DF2 single points on 4 structures in the DFT code, with a search for lower electronic states, 2 runs (188 atoms): 663 to 1,216 s each on 16 vCPUs (AMD EPYC 9755, Intel Xeon).", "RPBE single points on 4 structures in the DFT code, with a search for lower electronic states, 2 runs (188 atoms): 327 to 524 s each on 16 vCPUs (AMD EPYC, AMD EPYC 9755).", "HSE06-D3(BJ) single points on 4 structures in the DFT code, with a search for lower electronic states, 2 runs (188 atoms): 102 to 116 s each on one H100.", "r²SCAN+rVV10 force constants by finite differences in the DFT code, 12 runs (28 to 188 atoms): 465 to 3,953 s each on 16 vCPUs (AMD EPYC, AMD EPYC 9755, Intel Xeon, Intel Xeon 6975P-C, Intel Xeon Platinum 8488C).", "r²SCAN+rVV10 force constants by finite differences in the DFT code (20 atoms): 164 s on 8 vCPUs (AMD EPYC).", "search for bound states with the learned potential PET-MAD and D3(BJ), 2 runs (188 atoms): 498 to 1,053 s each on 16 vCPUs (Intel Xeon).", "HSE06-D3(BJ) single point, with a search for lower electronic states (188 atoms): 26 s on one H100.", "r²SCAN+rVV10 search for a saddle and its ends in the DFT code, with the learned potential PET-MAD choosing the steps (188 atoms): 1,611 s on 16 vCPUs (AMD EPYC 9755).", "ωB97M-V single point, with a search for lower electronic states, 2 runs (160 to 168 atoms): 59 to 61 s each on one H200.", "search for low forms with the learned potential PET-MAD and D3(BJ) (168 atoms): 1,312 s on 16 vCPUs (Intel Xeon).", "r²SCAN+rVV10 relaxation of a molecule in the DFT code, with the learned potential OrbMol-v2 choosing the steps, 2 runs (20 to 28 atoms): 26 to 39 s each on 16 vCPUs (AMD EPYC).", "ωB97M-V single point of a molecule in the DFT code, with a search for lower electronic states, 2 runs (20 to 28 atoms): 17 to 29 s each on one H200."]}